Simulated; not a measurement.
{"subject": "Diffusion of one Hf adatom at a close-packed step of Pt(100)", "series": ["Adatoms at a close-packed step of Pt(100), in which the adatom changes", "Hf adatoms at a close-packed step of metals' fcc (100) faces, in which the substrate's metal changes"], "substrate": "The cell has Pt₈₀ and one adatom, in 11.10 × 12.72 Å at 84°, and is 23.7 Å high. It was cut from the fcc crystal (a = 3.926 Å in r²SCAN+rVV10), with close-packed rows along x, and its lowest 40 atoms are held. The slab is the vicinal (9 1 1) face, whose straight steps have no kinks and lie only four or five rows apart. The clean slab was relaxed in each semilocal method, also from one random shake, which found nothing lower by over 0.02 eV. No other reconstruction was tried, whatever the real face does.", "method": {"r²SCAN+rVV10": "Plane-wave PAW in the DFT code, with a cutoff of 570 eV (the middle of a smooth one), 3 × 3 k-points centred on Γ, Gaussian smearing of 0.15 eV extrapolated to zero, and a dipole correction. Sites and saddles were run without spin, unless a test of each found a lower magnetic state. Each site and saddle is converged to 0.03 eV/Å on DFT's own forces, and each saddle's DFT curvature along its path is negative or nearly zero, unless a doubt says otherwise. Forces had an SCF tolerance of 1e-6 eV an atom, which is looser than the default. Each energy had the default, and the program's search for lower electronic states.", "PBEsol": "Converged in the same way at its own lattice constant (-0.2%), with a cutoff of 420 eV. Its points began at r²SCAN+rVV10's, and it had no search of its own for other sites or paths.", "RPBE": "Converged in the same way at its own lattice constant (+1.7%), with a cutoff of 420 eV. Its points began at r²SCAN+rVV10's, and it had no search of its own for other sites or paths.", "search": "The learned potential PET-MAD-S v1.6.0, corrected to this case's 28 r²SCAN+rVV10 points, proposed the structures. From 20 unlike places it found 4 sites and traced 6 paths between sites, and 1 exchange with one surface atom, of which DFT followed the lowest if it came within about 0.6 eV of the hops. Every energy here is DFT's, but which sites a saddle joins, and the stability of each point in other directions, rest on that corrected potential.", "left_out": "The energies have no zero-point or thermal part, and no spin–orbit coupling. The cell is neutral, and the surface has no defects but those named."}, "known_errors": ["Against 5 measured barriers along steps, r²SCAN+rVV10's median error is 35% (0.27 eV), and against 10 measured Ehrlich–Schwoebel barriers it is 0.15 eV (120% of their mean size), with 0.68 eV the worst. PBEsol's are 39% and 136%, and RPBE's 30% and 98%. Always guessing the median measured value would err by 18% and 0.05 eV (44%), so both miss our marks. It was noticed afterwards that one measured descent probably counts from a trap at the step's brink. Counted so, r²SCAN+rVV10's median error falls to 0.10 eV (85%), which still misses. Real steps have kinks, at which descent can be easier. On flat faces, mostly of metals, r²SCAN+rVV10's barriers have a median error of 26% against 87 measurements, which misses our mark of 20%.", "Against 26 measured adsorption energies of metal atoms, nearly all on metals, r²SCAN+rVV10's median error is 26% (0.53 eV; always guessing the measured median gives 15%), and it binds too strongly in 21. That misses our mark of 10%.", "A harder search from other starts, begun on another potential, was made for 7 random cases of this sort (1 slower one had not ended, and may do worse). It changed none of 27 barriers by over 0.03 eV, and 1 more had a value in only one of the searches. Rearranged structures are only met by chance, and it met one over 0.1 eV below the usual search's lowest in none of those cases.", "In 4 random cases at steps, one more layer with a finer k-mesh and more vacuum changed barriers by a mean of 0.02 eV (4% of their mean size) and at most 0.05 eV, and adsorption energies by a mean of 0.01 eV (1% or less of their mean size) and at most 0.01 eV. It changed one case's Ehrlich–Schwoebel barriers by more, from +0.09 to -0.06 eV by a hop, and from -0.07 to -0.16 by exchange. Wider terraces weren't tried. "], "meanings": "An adsorption energy is from the clean slab and the free atom, and is negative where the atom binds. The terrace's hop runs along the step, between the first and second rows behind the edge's own. A barrier for descending counts from the lowest site at the brink, or from the terrace's if the brink has none. An Ehrlich–Schwoebel barrier is the descent's saddle less that of the terrace's hop. In an exchange the adatom takes the place of an atom of the edge, and pushes it out to the step's foot. Exchange on the terrace and along the foot isn't covered, though on some (100) faces it is the terrace's easier move.", "doubts": ["Some of these results are doubtful; see the notes after them."], "energies_eV": {"barrier for hopping on the terrace": {"r²SCAN+rVV10": 1.646, "PBEsol": 1.588, "RPBE": 1.5}, "barrier for hopping along the step's foot": {"r²SCAN+rVV10": 0.884, "PBEsol": 0.885, "RPBE": 0.809}, "barrier for descending by a hop": {"r²SCAN+rVV10": 1.991, "PBEsol": 1.95, "RPBE": 1.782}, "Ehrlich–Schwoebel barrier, by a hop": {"PBEsol": 0.664, "RPBE": 0.574}, "barrier for descending by exchange": {"r²SCAN+rVV10": 0.476, "PBEsol": 0.574, "RPBE": 0.381}, "Ehrlich–Schwoebel barrier, by exchange": {"PBEsol": -0.712, "RPBE": -0.827}, "adsorption energy at the step's foot": {"r²SCAN+rVV10": -10.116, "PBEsol": -10.237, "RPBE": -8.822}, "adsorption energy in the rearranged structure": {"r²SCAN+rVV10": -10.621}}, "agreement_between_methods": ["The barrier for hopping along the step's foot spans 0.076 eV among these 3 methods, or 9% of their mean size.", "The adsorption energy at the step's foot spans 1.415 eV among these 3 methods, or 15% of their mean size.", "Of descent by a hop and descent by exchange, descent by exchange is lower in r²SCAN+rVV10, PBEsol and RPBE.", "They agree on the sign of each energy that more than one of them gives."], "rates_per_second": {"about": "At 25, 100, 250 and 400 °C, for crossing one copy of that saddle from the site that its barrier counts from, by transition-state theory with no tunnelling or recrossing. Every method takes r²SCAN+rVV10's prefactors, which treat the adatom alone, on a held slab, as a quantum harmonic oscillator. The prefactors haven't been checked against measurements, and an error of 0.1 eV in a barrier changes a rate 49-fold at 25 °C and 5.6-fold at 400 °C.", "hopping on the terrace": {"prefactor": "2.4e12, 2.4e12, 2.4e12, 2.4e12 (from vibrations of 3.3, 3.3 and 4.9 THz at the site, and 4.1 and 5.3 THz across the saddle)", "r²SCAN+rVV10": "3.7e-16, 1.4e-10, 3.4e-4, 1.2e0", "PBEsol": "3.5e-15, 8.7e-10, 1.2e-3, 3.1e0", "RPBE": "1.1e-13, 1.3e-8, 8.6e-3, 1.4e1", "fastest_over_slowest": "2.9e2, 94, 25, 12"}, "hopping along the step's foot": {"prefactor": "3.1e12, 3.1e12, 3.1e12, 3.1e12 (from vibrations of 3.1, 3.2 and 4.7 THz at the site, and 3.0 and 5.1 THz across the saddle)", "r²SCAN+rVV10": "3.6e-3, 3.6e0, 9.5e3, 7.5e5", "PBEsol": "3.4e-3, 3.5e0, 9.3e3, 7.4e5", "RPBE": "6.6e-2, 3.7e1, 5.0e4, 2.7e6", "fastest_over_slowest": "19, 11, 5.4, 3.7"}, "descending by a hop": {"prefactor": "2.3e12, 2.3e12, 2.3e12, 2.3e12 (from vibrations of 3.1, 3.2 and 4.9 THz at the site, and 4.1 and 5.2 THz across the saddle)", "r²SCAN+rVV10": "5.0e-22, 2.9e-15, 1.5e-7, 2.8e-3", "PBEsol": "2.5e-21, 1.0e-14, 3.7e-7, 5.7e-3", "RPBE": "1.7e-18, 1.9e-12, 1.5e-5, 1.0e-1", "fastest_over_slowest": "3.4e3, 6.6e2, 1.0e2, 37"}, "descending by exchange": {"prefactor": "2.4e12, 2.4e12, 2.4e12, 2.4e12 (assumed to be that for hopping on the terrace, so these rates may be tenfold off or more)", "r²SCAN+rVV10": "2.2e4, 9.1e5, 6.3e7, 6.6e8", "PBEsol": "4.8e2, 4.3e4, 7.2e6, 1.2e8", "RPBE": "8.8e5, 1.7e7, 5.2e8, 3.4e9", "fastest_over_slowest": "1.8e3, 4.0e2, 72, 28"}}, "sites_and_saddles_in_r²SCAN+rVV10": {"terrace site": {"nearest_neighbours_A": "2 Pt at 2.52, 2 Pt at 2.53", "distance_beyond_the_edge's_row_A": -4.08, "height_over_the_edge's_row_A": 1.77, "most_displaced_atom_of_the_slab": "Pt, by 0.20 Å", "adatom's_Bader_charge_e": 1.71, "adatom's_Hirshfeld_moment_muB": 0.0, "change_in_the_work_function_eV": -0.97, "atoms_around_the_adatom_A": "Hf 0.00 0.00 0.00; Pt 1.45 -1.21 -1.67; Pt -1.44 -1.21 -1.67; Pt 1.43 1.63 -1.30; Pt -1.43 1.63 -1.30; Pt 0.00 0.49 -3.46"}, "saddle on the terrace": {"energy_over_the_terrace_site_eV": 1.646, "nearest_neighbours_A": "1 Pt at 2.35, 1 Pt at 2.36", "distance_beyond_the_edge's_row_A": -4.08, "height_over_the_edge's_row_A": 1.84, "most_displaced_atom_of_the_slab": "Pt, by 0.26 Å", "adatom's_Bader_charge_e": 1.6, "adatom's_Hirshfeld_moment_muB": 0.0, "change_in_the_work_function_eV": -0.98, "adatom's_rough_share_of_the_motion_along_the_path": 0.9, "atoms_around_the_adatom_A": "Hf 0.00 0.00 0.00; Pt 0.00 1.86 -1.45; Pt 0.01 -1.36 -1.92; Pt -2.73 -1.12 -1.81; Pt 2.74 -1.13 -1.82; Pt 2.74 1.59 -1.45; Pt -2.74 1.61 -1.46; Pt -1.35 0.51 -3.55; Pt 1.36 0.51 -3.55"}, "site at the brink": {"energy_over_the_terrace_site_eV": 0.366, "nearest_neighbours_A": "2 Pt at 2.51, 2 Pt at 2.55", "distance_beyond_the_edge's_row_A": -1.35, "height_over_the_edge's_row_A": 1.74, "most_displaced_atom_of_the_slab": "Pt, by 0.24 Å", "adatom's_Bader_charge_e": 1.67, "adatom's_Hirshfeld_moment_muB": 0.0, "change_in_the_work_function_eV": -1.03, "atoms_around_the_adatom_A": "Hf 0.00 0.00 0.00; Pt -1.45 -1.20 -1.66; Pt 1.45 -1.20 -1.66; Pt -1.42 1.58 -1.40; Pt 1.42 1.58 -1.40; Pt 0.00 0.57 -3.51"}, "saddle of the descent by a hop": {"energy_over_the_terrace_site_eV": 2.357, "nearest_neighbours_A": "2 Pt at 2.35", "distance_beyond_the_edge's_row_A": 0.52, "height_over_the_edge's_row_A": 1.75, "most_displaced_atom_of_the_slab": "Pt, by 0.26 Å", "adatom's_Bader_charge_e": 1.46, "adatom's_Hirshfeld_moment_muB": 0.0, "change_in_the_work_function_eV": -1.22, "adatom's_rough_share_of_the_motion_along_the_path": 0.87, "atoms_around_the_adatom_A": "Hf 0.00 0.00 0.00; Pt -1.61 -0.26 -1.68; Pt 1.61 -0.26 -1.68; Pt 0.00 1.60 -2.99; Pt -1.39 -2.93 -2.13; Pt 1.39 -2.93 -2.13; Pt 0.00 -1.18 -3.75"}, "saddle of the descent by exchange": {"energy_over_the_terrace_site_eV": 0.842, "nearest_neighbours_A": "1 Pt at 2.43, 1 Pt at 2.47, 1 Pt at 2.54, 1 Pt at 2.65", "distance_beyond_the_edge's_row_A": -1.08, "height_over_the_edge's_row_A": 1.29, "most_displaced_atom_of_the_slab": "Pt, by 0.91 Å, with its neighbours 1 Hf at 2.43 Å", "adatom's_Bader_charge_e": 1.74, "adatom's_Hirshfeld_moment_muB": 0.0, "change_in_the_work_function_eV": -0.68, "adatom's_rough_share_of_the_motion_along_the_path": 0.32, "atoms_around_the_adatom_A": "Hf 0.00 0.00 0.00; Pt -1.29 1.97 -0.59; Pt -1.18 -1.70 -1.36; Pt 1.93 1.30 -1.02; Pt 1.75 -1.49 -1.32; Pt 0.31 0.26 -2.94; Pt -2.35 0.25 -3.00; Pt 0.37 3.03 -2.45; Pt -3.82 1.31 -1.06"}, "site at the step's foot": {"nearest_neighbours_A": "2 Pt at 2.56, 2 Pt at 2.58, 1 Pt at 2.77", "distance_beyond_the_edge's_row_A": 2.88, "height_over_the_edge's_row_A": 0.02, "most_displaced_atom_of_the_slab": "Pt, by 0.22 Å", "adatom's_Bader_charge_e": 1.81, "adatom's_Hirshfeld_moment_muB": 0.0, "change_in_the_work_function_eV": -0.61, "atoms_around_the_adatom_A": "Hf 0.00 0.00 0.00; Pt 1.46 -1.00 -1.84; Pt -1.47 -1.00 -1.84; Pt -1.42 1.70 -1.31; Pt 1.42 1.70 -1.32; Pt 0.00 -2.75 -0.38; Pt 0.00 0.53 -3.63; Pt 2.81 -2.87 -0.43; Pt -2.81 -2.87 -0.43"}, "saddle along the step's foot": {"energy_over_the_terrace_site_eV": 0.357, "nearest_neighbours_A": "1 Pt at 2.44, 1 Pt at 2.60, 1 Pt at 2.62, 1 Pt at 2.63", "distance_beyond_the_edge's_row_A": 2.31, "height_over_the_edge's_row_A": 0.36, "most_displaced_atom_of_the_slab": "Pt, by 0.37 Å", "adatom's_Bader_charge_e": 1.79, "adatom's_Hirshfeld_moment_muB": 0.0, "change_in_the_work_function_eV": -0.62, "adatom's_rough_share_of_the_motion_along_the_path": 0.69, "atoms_around_the_adatom_A": "Hf 0.00 0.00 0.00; Pt -0.04 -0.44 -2.40; Pt 1.39 -2.13 -0.57; Pt -1.44 -2.11 -0.58; Pt -0.04 2.16 -1.49; Pt 2.75 -0.32 -2.00; Pt -2.83 -0.32 -2.01; Pt 2.70 2.32 -1.74; Pt -2.78 2.31 -1.75"}, "rearranged structure": {"energy_over_the_terrace_site_eV": -1.031, "nearest_neighbours_A": "1 Pt at 2.58, 1 Pt at 2.63, 1 Pt at 2.75, 1 Pt at 2.78, 1 Pt at 2.81, 1 Pt at 2.82, 1 Pt at 2.83, 1 Pt at 2.86, 1 Pt at 2.92", "distance_beyond_the_edge's_row_A": 4.25, "height_over_the_edge's_row_A": -1.59, "most_displaced_atom_of_the_slab": "Pt, by 2.64 Å, with its neighbours 1 Hf at 2.58, 3 Pt at 2.64 Å", "adatom's_Bader_charge_e": 2.0, "adatom's_Hirshfeld_moment_muB": 0.0, "change_in_the_work_function_eV": -0.28, "atoms_around_the_adatom_A": "Hf 0.00 0.00 0.00; Pt -1.44 1.23 1.76; Pt -0.02 -2.60 -0.39; Pt 2.74 0.07 -0.15; Pt 1.31 1.60 -1.86; Pt -1.39 1.60 -1.84; Pt -1.40 -1.08 -2.21; Pt 1.34 -1.09 -2.25; Pt 0.02 2.85 0.28; Pt -2.92 0.05 -0.09; Pt 2.74 -2.58 -0.40; Pt -2.80 -2.58 -0.39; Pt 2.77 2.74 0.22; Pt -2.89 2.81 0.22; Pt -0.03 0.57 -4.05"}}, "clean_surface": {"work_function_eV": {"r²SCAN+rVV10": 5.72, "PBEsol": 5.71, "RPBE": 5.43}}, "free_atom": {"moment_muB": {"r²SCAN+rVV10": 2.0, "PBEsol": 2.0, "RPBE": 2.0}}, "notes_on_the_results": {"doubts": ["The search met a structure in which the atom has gone beneath the surface, or displaced or reacted with its atoms, and which is 0.50 eV lower in r²SCAN+rVV10. So any barriers are those of a metastable adatom, and the barrier to that structure, which wasn't calculated, may be lower.", "For the terrace site, saddle on the terrace, site at the brink, saddle of the descent by a hop, saddle of the descent by exchange, saddle along the step's foot, rearranged structure and clean slab, the program warned in r²SCAN+rVV10 that it couldn't rule out a lower magnetic state."]}, "run_times": ["r²SCAN+rVV10 relaxation of a bulk metal in the DFT code (1 atoms): 10 s on 8 vCPUs (AMD EPYC).", "r²SCAN+rVV10 relaxation of a clean slab (80 atoms): 2,589 s on 16 vCPUs (AMD EPYC).", "search for sites and paths on the learned potential PET-MAD-S v1.6.0 (81 atoms): 427 s on 8 vCPUs (AMD EPYC).", "r²SCAN+rVV10 single points that steer the search in the DFT code, 5 runs (81 atoms): 24 to 31 s each on one H100.", "search for sites and paths on the learned potential PET-MAD-S v1.6.0, corrected to the DFT points so far, 2 runs (81 atoms): 357 to 427 s each on 8 vCPUs (AMD EPYC, Intel Xeon).", "r²SCAN+rVV10 points that settle a minimum, and its search for lower states, in the DFT code, 4 runs (81 atoms): 75 to 112 s each on one H100.", "r²SCAN+rVV10 points that settle a saddle, and its search for lower states, in the DFT code, 4 runs (81 atoms): 97 to 121 s each on one H100.", "r²SCAN+rVV10 single point of a clean slab, with the search for lower states, in the DFT code (80 atoms): 2,770 s on 16 vCPUs (Intel Xeon 6975P-C).", "r²SCAN+rVV10 states of a free atom in the DFT code (1 atoms): 61 s on 8 vCPUs (AMD EPYC).", "r²SCAN+rVV10 single points for the adatom's vibrations in the DFT code, 6 runs (81 atoms): 29 to 39 s each on one H100.", "PBEsol relaxation of a bulk metal in the DFT code (1 atoms): 7 s on 8 vCPUs (AMD EPYC).", "PBEsol relaxation of a clean slab, 2 runs (80 atoms): 91 to 442 s each on 16 vCPUs (AMD EPYC, Intel Xeon).", "PBEsol single point of a clean slab, with the search for lower states, in the DFT code (80 atoms): 520 s on 16 vCPUs (Intel Xeon).", "PBEsol states of a free atom in the DFT code (1 atoms): 22 s on 8 vCPUs (AMD EPYC).", "PBEsol points that settle a minimum, and its search for lower states, in the DFT code, 3 runs (81 atoms): 38 to 50 s each on one H100.", "PBEsol points that settle a saddle, and its search for lower states, in the DFT code, 4 runs (81 atoms): 31 to 61 s each on one H100.", "RPBE relaxation of a bulk metal in the DFT code (1 atoms): 8 s on 8 vCPUs (AMD EPYC).", "RPBE relaxation of a clean slab, 2 runs (80 atoms): 91 to 524 s each on 16 vCPUs (Intel Xeon, Intel Xeon 6975P-C).", "RPBE single point of a clean slab, with the search for lower states, in the DFT code (80 atoms): 491 s on 16 vCPUs (Intel Xeon).", "RPBE states of a free atom in the DFT code (1 atoms): 27 s on 8 vCPUs (AMD EPYC).", "RPBE points that settle a minimum, and its search for lower states, in the DFT code, 3 runs (81 atoms): 34 to 42 s each on one H100.", "RPBE points that settle a saddle, and its search for lower states, in the DFT code, 4 runs (81 atoms): 33 to 41 s each on one H100."]}